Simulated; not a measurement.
{"formula": "Sr6PN2I3", "space_group": "C2/m", "property": "Bader charges", "method": {"name": "r²SCAN+rVV10, with Bader's analysis of the density", "program": "our DFT code", "known_error": "In our tests on over 100 crystals, our DFT code's and VASP's mean charges of an element differed by 0.01 e in the median, and by about 0.3 e at most, in perchlorates, where our DFT code's match a calculation with all the electrons."}, "notes": ["A Bader charge is not an oxidation state: in a salt it's usually smaller, and in an alloy it also counts how the atoms share the space.", "Our own script averages the atoms' charges, and gives any maximum of the density on a bond between two like atoms of a non-metal or metalloid to those atoms.", "The values leave out spin–orbit coupling.", "The remaining notes are on the crystal's structure and ground state.", "The gap in r²SCAN+rVV10 is typically 20 to 30% too narrow, by our tests."], "values": {"mean_charges_e": {"Sr": 1.42, "P": -2.01, "N": -2.02, "I": -0.83}, "mean_basin_volumes_Å3": {"Sr": 19.9, "P": 40.0, "N": 24.6, "I": 46.3}}, "structure": {"cell": {"a": 7.193, "b": 12.456, "c": 8.121, "beta": 107.21}, "sites": [["Sr", "4i", 0.3048, 0, 0.8237], ["Sr", "8j", 0.2412, 0.1821, 0.178], ["P", "2a", 0, 0, 0], ["N", "4g", 0, 0.3332, 0], ["I", "2d", 0, 0.5, 0.5], ["I", "4h", 0, 0.1613, 0.5]], "relaxed_in": "r²SCAN+rVV10", "starting_structure": "a calculated one from the Alexandria database"}, "ground_state": {"method": "r²SCAN+rVV10", "program": "our DFT code", "energy_above_hull_meV_per_atom": 22, "magnetic_order": "none"}, "run_times": {"this_property": ["Our DFT code, r²SCAN+rVV10 single point with Bader charges (12 atoms, 108 k-points): 14 s on 16 vCPUs (Intel Xeon)."]}}